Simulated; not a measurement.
{"formula": "NaVCl4", "space_group": "C2/c", "property": "relaxed structure and formation energy", "method": {"name": "r²SCAN+U+rVV10 (U = 1 eV on V)", "program": "dft", "known_error": "On oxides and halides with a U in our tests, it missed measured formation enthalpies by 0.03 eV per atom and volumes by 2% on average. Its competing phases and elements may have used any of our builds. Put on one zero, their energies agreed within 0.13 meV per atom in nine of ten, but about one magnetic run in fifty ended in another state."}, "notes": ["A learned potential took the relaxation's first steps, and DFT finished it. No distortion of lower symmetry was looked for, except any that an order of spins or orbitals brings, so the crystal may be unstable against one.", "The hull is built from a list of measured and predicted phases of these elements, in the same method. Most of those were relaxed by a learned potential and then loosely by DFT, which in a few left the potential's cell as it was.", "The energies of the metals with a U, and of O₂, F₂ and Cl₂, each have a shift that is fitted to measured formation enthalpies.", "A label such as Cl1 counts that element's sites, in the structure's order.", "The formation energy is relative to bcc Na, V's fitted energy and Cl₂'s fitted energy.", "Our list of phases has no other structure of this formula, so none was compared.", "In our tests on five chlorides and bromides, the gap in r²SCAN with a U was up to 1.5 eV too narrow.", "r²SCAN+U+rVV10 can choose the wrong magnetic order, or give one to a crystal that really has none."], "caution": "Some of these results are doubtful; see the notes after them.", "structure": {"cell": {"a": 7.083, "b": 15.053, "c": 6.222, "beta": 120.71}, "sites": [["Na", "4e", 0, 0.1995, 0.25], ["V", "4e", 0, 0.9385, 0.25], ["Cl", "8f", 0.2182, 0.0531, 0.2075], ["Cl", "8f", 0.2359, 0.1685, 0.7491]], "relaxed_in": "r²SCAN+U+rVV10 (U = 1 eV on V)", "before_relaxation": {"source": "a calculated one from the Alexandria database", "space_group": "C2/c", "cell": {"a": 7.493, "b": 15.134, "c": 6.273, "beta": 108.56}, "sites": [["Na", "4e", 0, 0.212, 0.25], ["V", "4e", 0, 0.9393, 0.25], ["Cl", "8f", 0.1844, 0.0534, 0.1459], ["Cl", "8f", 0.2024, 0.1682, 0.6902]]}}, "values": {"formation_energy_eV_per_atom": -1.664, "energy_above_hull_meV_per_atom": 32, "band_gap_eV": 1.31, "gap_is_direct": false, "least_direct_gap_eV": 1.37, "density_g_per_cm3": 2.51, "volume_Å3_per_atom": 23.77, "magnetic_order": "ferromagnetic", "kind_of_order_is_decided_in_this_method": false, "net_moment_μB_per_formula_unit": 2.0, "dimensions_of_bonding": 3, "is_polar": false, "nearest_neighbours_Å": {"V–Cl": 2.32, "Na–Cl": 2.71}, "neighbours": {"Na": "6 Cl (2 at 2.71, 2 at 2.73 and 2 at 2.78 Å) [NaCl₆ octahedron, angles 75 to 99°]", "V": "6 Cl (2 at 2.32, 2 at 2.42 and 2 at 2.45 Å) [VCl₆ octahedron, angles 84 to 93°]", "Cl1": "2 V at 2.42 and 2.45 Å (96° apart) and 1 Na at 2.78 Å", "Cl2": "1 V at 2.32 Å and 2 Na at 2.71 and 2.73 Å"}, "shortest_distances_of_other_pairs_Å": {"V–V": 3.62, "Na–Na": 3.64, "Na–V": 3.74}, "lowest_mixture_of_other_formulas": [{"formula": "VCl3", "space_group": "P-1", "share_of_atoms": 0.667, "formation_energy_eV_per_atom": -1.498, "structure_is_from": "the Materials Project"}, {"formula": "NaCl", "space_group": "Fm-3m", "share_of_atoms": 0.333, "formation_energy_eV_per_atom": -2.091, "structure_is_from": "the Materials Project"}], "energy_above_that_mixture_meV_per_atom": 32}, "notes_on_the_results": {"notes": ["Through its 6 Cl, Na shares edges with 2 Na and 3 V, and corners with 2 V. Through its 6 Cl, V shares edges with 3 Na and 2 V, and corners with 2 Na.", "The magnetic order is undecided, since the lowest states are too close to rank with confidence.", "The gap depends on the order: in r²SCAN+U+rVV10 and on the same k-points, another state, with opposed spins and no net moment, has a gap that is 0.14 eV wider.", "Occupations of the d shells' natural orbitals, out of 1 for each spin, with U = 1 eV on V: V, majority 0.99 × 2, 0.34, 0.24, 0.16 and minority 0.24, 0.21, 0.10, 0.06 × 2.", "The electrons with a U may settle in several states, and this is the lowest that a search found in this cell.", "The band gap is indirect, from the zone-boundary point k = (0, 1, 0) to Γ. Both edges of the gap belong to the majority spin. The least direct gap within one spin lies at the zone-boundary point k = (0, 1, 0). Here k is in the reciprocal axes of the conventional cell."]}, "run_times": {"relaxation_and_ground_state": ["The learned potential PET-OMat, first guess at the structure, which DFT may not use (12 atoms): 8 s on 4 vCPUs (Intel Xeon).", "r²SCAN+U+rVV10 single point, 10 runs (12 atoms): from 10 s (24 k-points, light settings) to 25 s (24 k-points, spin-polarised) on 4 vCPUs (AMD EPYC), summing to 2.5 min.", "r²SCAN+U+rVV10 single point, 19 runs (spin-polarised): from 6 s (24 atoms, 12 k-points, light settings) to 96 s (48 atoms, 48 k-points) on 16 vCPUs (AMD EPYC), summing to 5.5 min.", "r²SCAN+U+rVV10 search for the lowest filling of the orbitals, 2 runs (12 atoms, 12 k-points, spin-polarised, light settings): 22 s to 1.8 min each on 4 vCPUs (AMD EPYC).", "r²SCAN+U+rVV10 relaxation, 2 runs (12 atoms, spin-polarised): 10 s (40 k-points, 2 steps) and 24 s (24 k-points, 9 steps) on 16 vCPUs (AMD EPYC).", "r²SCAN+U+rVV10 single point with band energies, 3 runs (12 atoms, 192 k-points, spin-polarised): from 14 s (bands at 8 k-points) to 29 s (bands at 90 k-points) on 16 vCPUs, summing to 58 s.", "Together these used 2.2 vCPU-hours."]}}